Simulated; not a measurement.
{"formula": "NaCo2(SeO4)2(OH)·H2O", "space_group": "Cm", "property": "band gap", "method": {"name": "HSE06, without phonons or spin–orbit coupling", "program": "dft", "known_error": "In our tests on 44 magnetic insulators of 3d metals, HSE06 missed the measured gap, mostly an edge of absorption, by 0.7 eV on average, and was usually too wide."}, "notes": ["Whether the gap is direct is judged in the zone of the magnetic cell, which is twice as large as the crystal's primitive cell and folds its bands.", "Excitations within a partly filled d shell can absorb light far below this gap.", "The remaining notes are on the crystal's structure and ground state.", "r²SCAN+U can choose the wrong magnetic order, or give one to a crystal that really has none."], "values": {"band_gap_eV": 4.07, "gap_type": "direct", "least_direct_gap_eV": 4.07, "sizes_of_the_largest_moments_within_atomic_spheres_μB": {"Co": 2.61}}, "structure": {"cell": {"a": 8.902, "b": 6.393, "c": 7.54, "beta": 114.96}, "sites": [["Na", "2a", -0.0005, 0, -0.0016], ["Co", "4b", 0.2475, 0.2471, 0.5017], ["H", "2a", 0.1824, 0, 0.7195], ["H", "2a", 0.8096, 0, 0.2727], ["H", "2a", 0.9807, 0, 0.4855], ["Se", "2a", 0.4112, 0, 0.2041], ["Se", "2a", 0.5885, 0, 0.7957], ["O", "2a", 0.149, 0, 0.5788], ["O", "2a", 0.2651, 0, 0.9845], ["O", "2a", 0.3178, 0, 0.3568], ["O", "2a", 0.6852, 0, 0.6461], ["O", "2a", 0.734, 0, 0.0163], ["O", "2a", 0.8462, 0, 0.4149], ["O", "4b", 0.028, 0.2877, 0.2472], ["O", "4b", 0.4725, 0.2127, 0.7512]], "relaxed_in": "r²SCAN+U (U = 2.3 eV on Co)", "starting_structure": "a calculated one from the Materials Project"}, "ground_state": {"method": "r²SCAN+U", "program": "dft", "energy_above_hull_meV_per_atom": 0, "band_gap_eV": 3.03, "magnetic_order": "antiferromagnetic"}, "run_times": {"this_property": ["HSE06 single point with band energies (36 atoms, 18 k-points, bands at 4 k-points, spin-polarised): 82 s on 16 vCPUs (Intel Xeon 6975P-C)."]}}